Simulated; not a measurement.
{"series": "HCl* → Cl* + H* on Mo(110)", "what_changes": "the layer that covers the face", "about": "These values are gathered from the members' own records, and the series may have further members that aren't given here. A pair of members is compared in the methods that have both. The methods disagree on it if two put it in opposite orders, each by more than any stated margin, and it's otherwise too close to tell if one is within that margin. Signs are counted likewise. A percentage is null where the mean size is within the margin. Agreement between methods doesn't show that they're right.", "quantities": [{"quantity": "the top above the free molecule, in eV", "methods_and_checks": ["Plane-wave PAW DFT. rev-vdW-DF2 made the structures and vibrations, from starts that learned potentials proposed, and r²SCAN+rVV10, optB88-vdW and RPBE are single points on those structures. optB88-vdW is close kin to rev-vdW-DF2, so their agreement shows little. RPBE has no dispersion, so it binds large fragments too weakly, to the slab and to each other. A star marks what is adsorbed. Energies are electronic, with no zero-point energy unless they say so. PET-MAD ran with D3 dispersion. A covered cell keeps its whole layer, and no barrier to getting through that is counted. Against 15 barriers of small molecules on Ru, Rh, Ir and NiAl, derived from measurements (three are those of functionals that match molecular beams, one of them RPBE), the mean absolute error was 0.41 eV (46% of the mean size) in rev-vdW-DF2, 0.50 (55%) in r²SCAN+rVV10, 0.35 (39%) in optB88-vdW and 0.16 (18%) in RPBE. On average rev-vdW-DF2 put the 7 from the gas 0.56 eV (77%) too low, the 5 splittings on the surface 0.29 eV (31%) too low and the 3 recombinations 0.28 eV (22%) too high. In rev-vdW-DF2, 29 differences between them of over 0.2 eV (0.87 on average) were 58% off, and 86% had the right sign. So rev-vdW-DF2 missed our pass mark (0.2 eV and 25%, with differences under 50% off and 85% right in sign). RPBE met it. Trends between faces are barely tested. No measured case had a halogen, a precursor or a large ligand, or was on Mo or a silicide. That check is of clean faces. Among spectators only two values were checked, water's binding among O on Ru and CO's barrier to burning among O on Rh (with 0.44 of a layer, against the measured 0.5), and the mean absolute error was 0.18 eV (20% of the mean size) in rev-vdW-DF2, 0.33 (37%) in r²SCAN+rVV10, 0.18 (21%) in optB88-vdW and 0.27 (30%) in RPBE. These are too few for a pass."], "members": [{"member": "C*, 6 in the cell, or 5.3 a nm²", "note": "The saddle's mode hardly changes the reacting Cl–H distance, so it's mainly another motion, such as a turn, a slide or an approach to the slab. Its own record lists doubts. ", "rev-vdW-DF2": -0.33, "r²SCAN+rVV10": -0.39, "optB88-vdW": -0.35, "RPBE": 0.09}, {"member": "Cl*, 6 in the cell, or 5.3 a nm²", "note": "The saddle's mode hardly changes the reacting Cl–H distance, so it's mainly another motion, such as a turn, a slide or an approach to the slab. Its own record lists doubts.", "rev-vdW-DF2": -0.09, "r²SCAN+rVV10": -0.16, "optB88-vdW": -0.11, "RPBE": 0.48}, {"member": "Cl*, 9 in the cell, or 8.0 a nm²", "note": "The saddle's mode hardly changes the reacting Cl–H distance, so it's mainly another motion, such as a turn, a slide or an approach to the slab. Its own record lists doubts. ", "rev-vdW-DF2": 0.21, "r²SCAN+rVV10": 0.28, "optB88-vdW": 0.16, "RPBE": 0.88}, {"member": "N*, 9 in the cell, or 8.0 a nm²", "note": "Its own record lists doubts.", "rev-vdW-DF2": 0.26, "r²SCAN+rVV10": 0.17, "optB88-vdW": 0.31, "RPBE": 0.91}, {"member": "Cl*, 10 in the cell, or 8.9 a nm²", "note": "Its own record lists doubts. ", "rev-vdW-DF2": 0.56, "r²SCAN+rVV10": 0.45, "optB88-vdW": 0.61, "RPBE": 1.41}, {"member": "O*, 12 in the cell, or 10.7 a nm²", "note": "The saddle's mode hardly changes the reacting Cl–H distance, so it's mainly another motion, such as a turn, a slide or an approach to the slab. Its own record lists doubts. ", "rev-vdW-DF2": -0.19, "r²SCAN+rVV10": -0.22, "optB88-vdW": -0.19, "RPBE": 0.37}], "agreement": {"margin": 0.05, "all methods but RPBE": {"on_each_member's_sign": {"agree": 6, "disagree": 0}, "on_each_pair's_order": {"agree": 14, "disagree": 1}}, "all methods": {"on_each_member's_sign": {"agree": 3, "disagree": 3}, "on_each_pair's_order": {"agree": 14, "disagree": 1}}, "r²SCAN+rVV10 against rev-vdW-DF2": {"on_each_member's_sign": {"agree": 6, "disagree": 0}, "on_each_pair's_order": {"agree": 14, "disagree": 0, "too_close_to_tell": 1}, "mean_difference": -0.0483, "mean_absolute_difference_as_percent_of_the_mean_size": 26.2, "mean_absolute_difference_in_changes_between_members_as_percent_of_their_mean_size": 17.9}, "optB88-vdW against rev-vdW-DF2": {"on_each_member's_sign": {"agree": 6, "disagree": 0}, "on_each_pair's_order": {"agree": 14, "disagree": 0, "too_close_to_tell": 1}, "mean_difference": 0.00167, "mean_absolute_difference_as_percent_of_the_mean_size": 11.6, "mean_absolute_difference_in_changes_between_members_as_percent_of_their_mean_size": 12.0}, "RPBE against rev-vdW-DF2": {"on_each_member's_sign": {"agree": 3, "disagree": 3}, "on_each_pair's_order": {"agree": 14, "disagree": 0, "too_close_to_tell": 1}, "mean_difference": 0.62, "mean_absolute_difference_as_percent_of_the_mean_size": 226.8, "mean_absolute_difference_in_changes_between_members_as_percent_of_their_mean_size": 42.0}}}]}